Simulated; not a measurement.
{"formula": "RbAuI3", "space_group": "C2/m", "property": "a calculation that gave no result", "of": "relaxed structure and ground state", "method": {"name": "HSE06", "program": "VASP 6.6.1", "in_general": "The crystal is relaxed with density functional theory in VASP, a plane-wave PAW code, using HSE06, a hybrid functional with a quarter of exact exchange at short range, with spin. DFT starts from a learned potential's guess (PET-MAD or PET-OMat) where that lies near the starting structure, and from the starting structure too where the guess goes far. A few collinear magnetic orders are tried wherever a moment survives, and the relaxation keeps the starting symmetry unless such an order lowers it. All this is at 0 K, for perfectly ordered crystals, without zero-point energy, spin–orbit coupling, a Hubbard U or long-range dispersion forces. VASP gives the energies, forces and stresses, and our own optimiser moves the atoms and the cell, with the stress corrected for the finite cutoff."}, "notes": ["Its times may leave out other runs that it had begun."], "structure": {"relaxed_in": null, "starting_structure": "a measured one from the Crystallography Open Database", "before_relaxation": {"space_group": "C2/m", "cell": {"a": 13.594, "b": 7.932, "c": 8.725, "beta": 119.74}, "sites": [["Rb", "4i", 0.2328, 0, 0.7357], ["Au", "2a", 0, 0, 0], ["Au", "2d", 0, 0.5, 0.5], ["I", "4i", 0.2172, 0, 0.1493], ["I", "8j", 0.0357, 0.2656, 0.3177]]}}, "notes_on_the_results": {"notes": ["The structure did not settle into a minimum in HSE06."]}, "run_times": {"this_calculation": ["VASP, r²SCAN single point (10 atoms, 16 k-points, spin-polarised, light settings): 14 min on 4 vCPUs (AMD EPYC).", "VASP, r²SCAN single point (10 atoms, 4×4×4 k-mesh): 2.6 min on 16 vCPUs (AMD EPYC).", "The learned potential PET-OMat, finite-difference Hessian to precondition DFT's relaxation, 6 runs (10 atoms): 8 to 12 s each on 4 vCPUs (AMD EPYC), summing to 61 s.", "VASP, r²SCAN relaxation, 3 runs (10 atoms): from 6.0 min (24 k-points, 5 steps) to 17 min (48 k-points, 5 steps) on 16 vCPUs, summing to 31 min.", "VASP, HSE06 relaxation, 3 runs (10 atoms): from 33 min (6 k-points, 6 steps) to 1.8 h (6 k-points, 18 steps) on 16 vCPUs, summing to 3.5 h.", "Together these used 66 vCPU-hours."]}}